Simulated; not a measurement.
{"formula": "Rb3Ce2AcS6", "space_group": "C2/m", "property": "electric field gradients and quadrupole couplings", "method": {"name": "r²SCAN+rVV10", "program": "dft", "known_error": "In our tests on 74 crystals, none a known magnet or with a U, 83 quadrupole couplings lay typically 10% from the measured ones, but small ones can be far off, and in four salts with nearly degenerate d orbitals Fe's Mössbauer splittings were mostly 1.6 to 3 times too large."}, "notes": ["The gradients are for atoms at rest. Vzz is the tensor's principal value of largest size. A coupling is the size of eQVzz/h, for the isotope's tabulated quadrupole moment Q (Stone, IAEA, INDC(NDS)-0833, 2021). A site's number counts its element's sites in the structure's order.", "Spin–orbit coupling is left out, which can move the gradients at and beside Ce. In our tests it moved some heavy elements' by next to nothing, and Bi's in Bi₂Se₃ by over half.", "We haven't compared a gradient at Ac with measurement, so the known error doesn't cover it.", "The gradients are those of the magnetic state, whose order, uneven filling of the orbitals or slight distortion can give a site a gradient or an asymmetry that the structure's symmetry forbids. Where it makes a site's atoms differ, the largest is given. An NQR line leaves out the hyperfine field of that order, which would split it.", "The remaining notes are on the crystal's structure and ground state.", "r²SCAN leaves the 4f electron of trivalent Ce at the Fermi level, which can make an insulator a metal. A partly filled 4f shell has several states in r²SCAN, and a calculation can end in one that is up to 0.1 eV per atom above the lowest.", "r²SCAN+rVV10 can choose the wrong magnetic order, or give one to a crystal that really has none."], "caution": "The crystal's structure or ground state is in some doubt; see the notes after the results.", "structure": {"cell": {"a": 7.461, "b": 12.923, "c": 8.005, "beta": 108.12}, "sites": [["Rb", "2a", 0, 0, 0], ["Rb", "4g", 0, 0.3342, 0], ["Ce", "4h", 0, 0.1668, 0.5], ["Ac", "2d", 0, 0.5, 0.5], ["S", "4i", 0.2237, 0, 0.7016], ["S", "8j", 0.2391, 0.3282, 0.7017]], "relaxed_in": "r²SCAN+rVV10", "starting_structure": "a calculated one from the Alexandria database"}, "values": {"sites": {"Rb1": {"Vzz_1e21_V_per_m2": -4.72, "asymmetry": 0.06, "Vzz_axis": "at 36° to its shortest bond (to S)", "isotope": "87Rb", "quadrupole_coupling_size_MHz": 15.2, "highest_NQR_line_MHz": 7.62}, "Rb2": {"Vzz_1e21_V_per_m2": -4.51, "asymmetry": 0.02, "Vzz_axis": "at 44° to its shortest bond (to S)", "isotope": "87Rb", "quadrupole_coupling_size_MHz": 14.6, "highest_NQR_line_MHz": 7.29}, "Ce": {"Vzz_1e21_V_per_m2": null}, "Ac": {"Vzz_1e21_V_per_m2": 18.3, "asymmetry": 0.0}, "S1": {"Vzz_1e21_V_per_m2": -0.59, "asymmetry": 0.68, "isotope": "33S", "quadrupole_coupling_size_MHz": 0.983, "highest_NQR_line_MHz": 0.528}, "S2": {"Vzz_1e21_V_per_m2": -0.57, "asymmetry": 0.64, "isotope": "33S", "quadrupole_coupling_size_MHz": 0.954, "highest_NQR_line_MHz": 0.508}}}, "ground_state": {"method": "r²SCAN+rVV10", "program": "dft", "energy_above_hull_meV_per_atom": 4, "magnetic_order": "antiferromagnetic", "kind_of_order_is_decided_in_this_method": false}, "notes_on_the_results": {"notes": ["In 10²¹ V/m², Vzz comes out as +4.63 (asymmetry 0.00) at Ce. That isn't given as a value, since the f shell may be partly filled, and this calculation can't be relied on for which of its orbitals are filled.", "The remaining notes are on the crystal's structure and ground state.", "The magnetic order is undecided, since the lowest states are too close to rank with confidence.", "The gap depends on the order: in r²SCAN+rVV10 and on the same k-points, another state, with a net moment of 2.0 μB per formula unit, has a gap that is 0.11 eV narrower.", "Beside the open 4f shell of trivalent Ce, the gap in r²SCAN+rVV10 usually opens at the 4f levels, and one of this size was typically a third of HSE06's in our tests."]}, "run_times": {"this_property": ["r²SCAN+rVV10 single point with electric field gradients (12 atoms, 5×5×5 k-mesh, spin-polarised): 2.6 min on 16 vCPUs (Intel Xeon)."]}}